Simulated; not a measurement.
{"material": "amorphous Si₄₅N₂₁C₁₈H₁₆ at 2.093 g/cm³", "nominal_atomic_percent": {"C": 18.0, "H": 16.0, "N": 21.0, "Si": 45.0}, "how_its_cells_were_made": "Learned potentials (NEPs) cooled 6 melts of about 113 atoms (starting temperature 3300 to 4000 K) at 7.2 to 30 K/ps, at the stated density. Of several coolings of each, the amorphous one of lowest energy was annealed by the learned potential PET-MAD. The amorphous ones were 6 from the NEP fitted to PBEsol. VASP, in r²SCAN+rVV10 without spin, then relaxed each glass's atoms at 0 K. Springs hindered gas molecules from forming while it was hot. The density is an input. So fast a quench leaves far more dangling bonds than a real film has, and the composition may really crystallise or unmix.", "cell": "Number 4 of 6. One cell's values scatter about the glass's.", "atoms_in_the_cell": {"C": 21, "H": 18, "N": 24, "Si": 51}, "structure": {"method": "A learned potential's quench, last relaxed in r²SCAN+rVV10 by our DFT code.", "cubic_cell_side_angstrom": 11.739, "positions_angstrom": {"C": [[2.66, 0.45, 1.51], [10.45, 11.01, 8.78], [10.1, 1.85, 10.77], [3.23, 10.77, 10.4], [1.64, 10.36, 7.46], [11.67, 4.48, 10.35], [1.46, 9.47, 1.17], [1.49, 10.93, 4.08], [9.37, 7.46, 6.93], [5.67, 9.43, 10.96], [0.06, 6.16, 5.79], [11.72, 7.96, 8.51], [1.14, 1.09, 9.09], [3.32, 8.14, 8.74], [8.17, 11.31, 11.09], [10.37, 9.12, 11.2], [11.47, 11.68, 0.13], [11.47, 0.71, 6.07], [0.34, 3.5, 7.13], [11.39, 9.32, 5.98], [1.02, 7.19, 10.92]], "H": [[8.9, 4.2, 10.02], [8.74, 5.21, 0.58], [5.6, 8.42, 5.16], [3.59, 0.41, 8.22], [4.13, 9.67, 6.56], [1.53, 3.86, 4.7], [8.63, 9.83, 5.68], [6.26, 4.98, 10.2], [8.76, 0.15, 6.62], [2.93, 1.67, 4.01], [3.05, 8.82, 3.23], [4.85, 6.34, 4.16], [2.19, 6.91, 1.71], [4.55, 2.54, 1.68], [0.8, 4.37, 3.0], [7.84, 3.02, 4.16], [8.38, 11.02, 3.3], [2.31, 1.62, 6.63]], "N": [[2.29, 7.73, 6.11], [10.22, 7.01, 1.56], [0.56, 8.14, 3.58], [3.59, 7.96, 11.57], [10.71, 3.8, 1.33], [7.35, 6.35, 5.17], [9.64, 2.27, 7.96], [7.61, 6.15, 8.19], [10.49, 9.83, 2.2], [2.4, 3.52, 9.24], [9.08, 5.21, 3.26], [5.41, 0.29, 0.38], [9.07, 4.42, 6.05], [7.02, 7.53, 3.02], [8.1, 8.87, 9.39], [3.73, 1.73, 10.9], [7.72, 7.88, 0.33], [9.67, 6.79, 10.27], [1.11, 2.4, 11.71], [1.73, 5.82, 8.45], [9.57, 7.9, 4.13], [10.34, 5.23, 8.15], [0.53, 1.63, 2.75], [10.45, 2.86, 4.03]], "Si": [[7.2, 0.45, 9.56], [11.27, 3.14, 11.49], [9.05, 3.85, 4.39], [2.97, 5.07, 9.8], [2.37, 11.45, 8.8], [2.11, 0.66, 3.29], [3.95, 9.06, 10.22], [9.98, 0.59, 7.33], [9.66, 8.76, 5.66], [8.76, 2.21, 9.5], [0.71, 10.84, 5.72], [4.73, 0.33, 10.46], [6.33, 6.2, 9.35], [0.69, 7.78, 5.31], [0.88, 4.27, 8.75], [9.4, 7.69, 0.17], [6.75, 8.53, 1.65], [6.61, 10.73, 0.29], [2.91, 9.03, 7.11], [9.6, 0.52, 0.31], [1.67, 9.39, 3.07], [1.07, 4.66, 5.85], [10.22, 3.76, 7.2], [2.89, 10.56, 0.61], [2.62, 6.09, 6.77], [4.27, 6.48, 8.43], [2.03, 7.82, 0.55], [11.57, 3.3, 2.76], [6.02, 7.2, 4.44], [2.17, 2.19, 10.27], [11.21, 7.82, 10.25], [4.66, 8.92, 0.83], [11.35, 0.49, 10.02], [11.46, 9.97, 0.71], [9.21, 10.12, 10.02], [10.7, 8.21, 2.89], [9.7, 11.34, 2.69], [1.62, 7.4, 9.19], [10.98, 1.15, 4.16], [4.13, 1.4, 0.84], [1.31, 5.34, 11.55], [8.38, 6.72, 3.8], [10.09, 5.16, 9.82], [0.93, 1.74, 7.19], [10.97, 6.65, 7.29], [9.76, 5.26, 1.67], [8.28, 5.95, 6.56], [6.92, 8.2, 10.54], [0.96, 1.05, 1.01], [11.66, 9.66, 7.83], [8.66, 7.47, 8.6]]}}, "density": {"method": "It's an input.", "g_per_cm3": 2.09}, "pressure": {"method": "The static pressure at that density, in r²SCAN+rVV10 by our DFT code.", "known_error": "It was within 1.5 GPa of VASP's in 19 films. It depends on the quench, and isn't a prediction of a deposited film's stress.", "gpa": -1.8}, "thermal_conductivity": {"method": "Calculated by the harmonic theory of Allen and Feldman, in r²SCAN+rVV10 without spin, by our plane-wave PAW DFT code. That relaxed the cell's atoms again at its volume, to 0.003 eV/Å, and found its force constants by perturbation theory, at 500 eV and the k-point (¼, ¼, ¼). They were interpolated to 4×4×4 wavevectors, with the long-ranged forces of the Born charges. A mode's diffusivity sums its couplings to the others by the heat flux, and we gave that sum's delta function a Gaussian's standard deviation of 1.7 meV, which is four spacings of the lower half of the modes. The modes have Bose–Einstein statistics, and the structure is frozen at every temperature. Anharmonicity, the long free paths of sound waves, any electrons' heat and a film's interfaces are left out.", "known_error": "It failed its check, and can read far too low. For 17 films of silicon nitride, silicon and carbon at room temperature, it gave a median 0.7 of the measured value, and 0.4 to 1.0 for eight in ten. It told them apart no better than one constant does. Hydrogenated silicon came out at a third of the measured value, and a bulk diamond-like carbon at under a tenth. Three carbon films read 0.8 to 1.5 at room temperature, and 0.4 to 0.9 at 100 K.", "cautions": ["Some of these results are doubtful; see the notes after them."], "at_300_k_w_per_m_k": 0.714, "along_x_y_and_z_at_300_k_w_per_m_k": [0.562, 0.785, 0.794], "by_temperature_w_per_m_k": {"100 K": 0.296, "150 K": 0.45, "200 K": 0.565, "250 K": 0.65, "300 K": 0.714, "400 K": 0.799, "500 K": 0.849, "600 K": 0.881}, "notes_on_the_results": {"cautions": ["In this cell, halving or doubling the Gaussian changes the value at 100 K by 13%."]}}, "dielectric_response": {"method": "Perturbation theory in r²SCAN+rVV10 by our DFT code, on a shifted 2×2×2 mesh, with the ions' part from the harmonic modes at Γ. One soft mode can dominate that part in a cell.", "known_error": "These weren't checked against measurements, and defect levels in a quenched cell's gap can inflate them. In 16 cells the electronic constant was a median 7% above that of a method in VASP, and the static one 11%.", "electronic_dielectric_constant": 4.8, "static_dielectric_constant": 7.67, "mean_born_charges_e": {"C": -2.33, "H": -0.51, "N": -2.62, "Si": 2.37}}, "notes_on_the_results": {"remarks": ["The cells that count have small voids, as 2% of their volume lies over 2.5 Å from any atom."]}, "run_times": ["r²SCAN+rVV10 relaxation, perturbation theory with a field and Allen–Feldman sums in our DFT code (114 atoms): 939 s on 16 vCPUs (AMD EPYC)."]}